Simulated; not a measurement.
{"formula": "PbSe", "space_group": "Fm-3m", "property": "relaxed structure and ground state", "method": {"name": "revPBE+D3", "program": "dft", "in_general": "The crystal is relaxed with density functional theory in a plane-wave PAW code, using revPBE+D3, with spin. That is revPBE, a GGA functional, with the D3(BJ) correction for dispersion forces. DFT starts from a learned potential's guess (PET-MAD or PET-OMat) where that lies near the starting structure, and from the starting structure too where the guess goes far. A few collinear magnetic orders are tried wherever a moment survives, and the relaxation keeps the starting symmetry unless such an order lowers it. All this is at 0 K, for perfectly ordered crystals, without zero-point energy, spin–orbit coupling or a Hubbard U.", "caveats": ["Spin–orbit coupling, which is left out, may narrow or close this gap. In our tests on 186 insulators with lead, pooled over methods from PBE and r²SCAN to hybrids and G₀W₀, it took 0.3 eV off the gap in the median, and up to 1.4."]}, "values": {"volume_Å3_per_atom": 28.51, "density_g_per_cm3": 8.33, "formation_energy_eV_per_atom": -0.56, "band_gap_eV": 0.33, "least_direct_gap_eV": 0.33, "magnetic_order": "none"}, "structure": {"cell": {"a": 6.11}, "sites": [["Pb", "4a", 0, 0, 0], ["Se", "4b", 0.5, 0.5, 0.5]], "relaxed_in": "revPBE+D3", "starting_structure": "a measured one from the Crystallography Open Database", "before_relaxation": {"space_group": "Fm-3m", "cell": {"a": 6.121}, "sites": [["Pb", "4a", 0, 0, 0], ["Se", "4b", 0.5, 0.5, 0.5]]}}, "measured": ["Measured at 298 K: a = 6.121 Å (Noda et al., Acta Crystallographica C, 1987; COD 9011360). The relaxed volume is 0.5% smaller."], "notes_on_the_results": {"notes": ["Relaxed PbSe: space group Fm-3m, 2 atoms in the primitive cell, 28.51 Å³ per atom, 8.33 g/cm³", "Neighbours: Pb has 6 Se at 3.06 Å [PbSe₆ octahedron]. Se has 6 Pb at 3.06 Å.", "Formation energy: −0.560 eV per atom, from fcc Pb (space group Fm-3m) and trigonal Se (space group P3_121).", "Magnetism: no moments survive from a start with parallel spins.", "Band gap (revPBE+D3): 0.33 eV, direct, at L. Spin–orbit coupling, which is left out, may narrow or close this gap. In our tests on 186 insulators with lead, pooled over methods from PBE and r²SCAN to hybrids and G₀W₀, it took 0.3 eV off the gap in the median, and up to 1.4."]}, "run_times": {"this_calculation": ["revPBE+D3 single point, 2 runs (2 atoms): 1 s (9×9×9 k-mesh) and 2 s (6×6×6 k-mesh, spin-polarised) on 4 vCPUs (Intel Xeon).", "revPBE+D3 relaxation (2 atoms, 7×7×7 k-mesh, 5 steps): 3 s on 4 vCPUs (Intel Xeon).", "revPBE+D3 single point with band energies, 3 runs (2 atoms, 7×7×7 k-mesh): from 1 s (bands at 84 k-points) to 1 s (bands at 3 k-points) on 4 vCPUs (Intel Xeon), summing to 3 s.", "s-dftd3, D3 dispersion energies at several volumes (2 atoms): 1 s on 4 vCPUs (AMD EPYC).", "Together these used 40 vCPU-seconds."]}}